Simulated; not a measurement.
{"formula": "Ce2Pd2Cd", "space_group": "P4/mbm", "property": "a calculation that gave no result", "of": {"calculation": "a slab", "settings": {"faces": 3, "most_electrons": 2100, "hybrid_electrons": 1200, "states": true, "thickness": 12, "hybrid": false}, "face": "(1 1 0)", "cut": "2 of 2"}, "method": {"name": "a slab, for the crystal as relaxed in r²SCAN", "program": "dft"}, "notes": ["The remaining notes are on the crystal's structure and ground state.", "r²SCAN leaves the 4f electron of trivalent Ce at the Fermi level, which can make an insulator a metal. A partly filled 4f shell has several states in r²SCAN, and a calculation can end in one that is up to 0.1 eV per atom above the lowest.", "r²SCAN can give a metal moments that are too large, or that the real one lacks, and can choose the wrong order."], "caution": "Some of these results are doubtful; see the notes after them.", "structure": {"cell": {"a": 7.815, "c": 3.902}, "sites": [["Ce", "4g", 0.1749, 0.6749, 0], ["Pd", "4h", 0.3713, 0.8713, 0.5], ["Cd", "2b", 0, 0, 0.5]], "relaxed_in": "r²SCAN", "starting_structure": "a calculated one from the Materials Project"}, "ground_state": {"method": "r²SCAN", "program": "dft", "energy_above_hull_meV_per_atom": 0, "magnetic_order": "antiferromagnetic", "kind_of_order_is_decided_in_this_method": false}, "notes_on_the_results": {"notes": ["Those differ slightly, which adds to the error of any difference between the runs, and can by itself fail a check.", "The slab of (1 1 0) gave no values. A run needed more time or memory than it was given.", "The remaining notes are on the crystal's structure and ground state.", "The magnetic order is undecided, since the lowest states are too close to rank with confidence.", "A distortion to a lower symmetry strains the crystal by up to 0.3%, which is averaged out in the structure that is given."]}, "run_times": {"this_calculation": ["The learned potential PET-OMat, first guess at the structure, which DFT may not use (20 atoms): 10 s on 4 vCPUs (Intel Xeon).", "The learned potential PET-OMat, screening and relaxations of candidate slabs, 4 runs (at most 96 atoms): from 71 s (1 face) to 6.6 min (9 faces) on 16 vCPUs (AMD EPYC), summing to 10 min.", "r²SCAN relaxation in a fixed cell, with its SCF unconverged, 10 runs (40 atoms, spin-polarised, cell with vacuum): from 46 min (25 k-points) to 1.8 h (20 k-points) on 16 vCPUs, summing to 12 h.", "r²SCAN relaxation in a fixed cell, with its SCF unconverged (40 atoms, 25 k-points, spin-polarised, cell with vacuum): 87 min on 32 vCPUs (Intel Xeon).", "r²SCAN relaxation in a fixed cell, out of memory, 4 runs (40 atoms, spin-polarised, cell with vacuum): from 2 s to 3 s (both of those: 20 k-points) on 32 vCPUs, summing to 10 s.", "r²SCAN relaxation in a fixed cell (40 atoms, 20 k-points, spin-polarised, cell with vacuum, 11 steps): 34 min on 16 vCPUs (AMD EPYC).", "r²SCAN single point (40 atoms, 35 k-points, spin-polarised, cell with vacuum): 17 min on 16 vCPUs (AMD EPYC).", "r²SCAN single point, with its SCF unconverged (20 atoms, 420 k-points, spin-polarised): 1.8 h on 16 vCPUs (Intel Xeon).", "r²SCAN single point (20 atoms, 420 k-points, spin-polarised): 73 min on 32 vCPUs (Intel Xeon).", "Together these used 325 vCPU-hours."]}}